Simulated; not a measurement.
{"formula": "Hf5MoZn4", "space_group": "P4/mmm", "property": "Bader charges", "method": {"name": "r²SCAN, with Bader's analysis of the density", "program": "our DFT code", "known_error": "In our tests on over 100 crystals, our DFT code's and VASP's mean charges of an element differed by 0.01 e in the median, and by about 0.3 e at most, in perchlorates, where our DFT code's match a calculation with all the electrons."}, "notes": ["Sites are numbered by element in the order of the structure's list, and are given only where an element's atoms differ by 0.05 e or more.", "A Bader charge is not an oxidation state: in a salt it's usually smaller, and in an alloy it also counts how the atoms share the space.", "Our own script averages the atoms' charges, and gives any maximum of the density on a bond between two like atoms of a non-metal or metalloid to those atoms.", "Electrons between the atoms, as in an electride, count as an atom's unless the density has a maximum there.", "The values leave out spin–orbit coupling."], "structure": {"cell": {"a": 3.328, "c": 16.168}, "sites": [["Hf", "1a", 0, 0, 0], ["Hf", "2g", 0, 0, 0.2], ["Hf", "2g", 0, 0, 0.4035], ["Mo", "1d", 0.5, 0.5, 0.5], ["Zn", "2h", 0.5, 0.5, 0.0992], ["Zn", "2h", 0.5, 0.5, 0.2995]], "relaxed_in": "r²SCAN", "starting_structure": "a calculated one from the Alexandria database"}, "values": {"mean_charges_e": {"Hf": 1.09, "Mo": -1.25, "Zn": -1.05}, "charges_of_unlike_sites_e": {"Hf1": 1.05, "Hf2": 1.08, "Hf3": 1.13}, "mean_basin_volumes_Å3": {"Hf": 16.3, "Mo": 21.6, "Zn": 19.0}}, "ground_state": {"method": "r²SCAN", "program": "our DFT code", "energy_above_hull_meV_per_atom": 14, "magnetic_order": "none"}, "run_times": {"this_property": ["Our DFT code, r²SCAN single point with Bader charges (10 atoms, 484 k-points): 37 s on 4 vCPUs (AMD EPYC)."]}}